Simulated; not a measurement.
{"material": "amorphous SiO₂/largely crystalline HfO₂ with an oxide layer of 50% Ca and 50% Nb, at 3.6×10¹⁴ cations/cm²", "family": "thinner and thicker dipole layers between amorphous silica and largely crystalline hafnia", "design": {"dopant": "Ca", "codopant": "Nb", "share": 50, "cations": 4}, "added_cations_1e14_per_cm2": {"Ca": 1.81, "Nb": 1.81}, "method": "Learned potentials made this structure. NEP89 quenched the two films, and PET-MAD relaxed them, and then, with every mass set to 25 u, melted the middle of the stack at 5000 K, held it at 3200 K for 4.5 ps, cooled it to 1400 K in 9 ps and then to 100 K, and relaxed it. r²SCAN at 500 eV (PAW, Γ point, dipole correction) then relaxed it for up to 12 steps, towards 0.12 eV/Å. Atoms tagged 0 stayed where the potentials put them, and those tagged 2 moved as one body. The undoped stacks' and crystalline oxides' values were calculated beforehand in the DFT code, with the same PAW files. A threshold shift is the vacuum step of a blank, which is the same stack with a layer of HfO₂, less this stack's. The blank's layer has as many cations as this one. What HSE06 adds to the blank is taken from a blank with eight. No cell was tested for whether bonds still join the silica to the hafnia.", "check_against_measurements": "At this dose the method failed its check. With La, Al and Y, mean shifts from the blank were 0.165 V off, where predicting no shift gives 0.166, though the three came out in the measured order. From the stack with no layer, which wasn't the check's zero, they were 0.05 V off. The measured values were interpolated or scaled from other doses, and the other elements and quantities are unchecked at this one. No measured shift was compared for Ca. No measured shift was compared for Nb.", "limits": "There is no silicon channel, gate metal or fixed charge, and the layer was put at the interface by hand. The potentials have no explicit long-range electrostatics. PET-MAD's energies favour large dipoles more than r²SCAN's do, so it probably exaggerates differences between layers. The slab's free faces can set its gap. The melt's height is fixed by an assumed volume for each oxide, which the added thickness mostly repeats.", "note": "This is one small glass. Its step scatters from glass to glass by 0.6 to 1.2 V, depending on the layer, so only the mean of many is a prediction. A state's shares are as the DFT code divides it among the atoms, and another division would give other shares.", "zero_of_the_shifts": "The blank only adds HfO₂ to HfO₂, which should shift nothing, yet its vacuum step lies 0.21 ± 0.05 V from that of the stack with no layer, for an unknown cause. So the zero of these shifts is unsure by about that much, and those from the blank were mostly more negative than the measured ones.", "threshold_shift_of_all_cells_V": {"mean": -0.224, "standard_error": 0.067, "cells": 128, "mean_from_the_stack_with_no_layer": -0.011}, "r2SCAN": {"vacuum_step_hafnia_less_silica_eV": -1.579, "slab_gap_eV": 3.16, "highest_filled_state_shares": {"O": 0.95, "Si": 0.03, "Hf": 0.02, "Nb": 0.0, "Ca": 0.0}, "lowest_empty_state_shares": {"O": 0.35, "Si": 0.02, "Hf": 0.03, "Nb": 0.6, "Ca": 0.01}, "threshold_shift_V": -0.036, "largest_force_left_eV_per_angstrom": 0.109, "dopants": {"Ca": {"effective_coordination_number": 4.22, "oxygen_bond_angstrom": 2.331, "share_of_its_oxygens_on_Si": 0.33, "share_of_its_oxygens_on_Hf": 0.78}, "Nb": {"effective_coordination_number": 4.42, "oxygen_bond_angstrom": 1.868, "share_of_its_oxygens_on_Si": 0.78, "share_of_its_oxygens_on_Hf": 0.22}}, "Si_O_Si_bridges": 41, "oxygens_on_one_Si": 14, "O_O_bonds": 0}, "structure_from_the_learned_potentials": {"cell_angstrom": [10.5, 10.5, 28.0], "elements": "O O Si O O O O Si O O O Si O O O Si O Si Si O O O O O O O Si O Si Si O O O Si O O Si O Si O Si O O O O Si O O Si O Si O O O O Si O O Si O O Si Si O O Si Si O Si Si O O O O Hf O O O O O O O O O Hf Hf O Hf Hf O O Hf O Hf O O O Hf O Hf Hf O O O O O O Hf Hf O O O Hf Hf O O Hf O Hf O O Hf O O O Hf O O O O Hf Hf O Hf O O O Hf O O O O Hf Hf O O Nb O Nb O Ca O O Ca O", "tags": "10001001100001100100101100100110101011111001100111110011100001001111001122121112221222121112211211212121222122111212121122221221111222112111212111111111111", "positions_angstrom": [[6.34, 9.178, 9.925], [10.329, 9.98, 5.51], [3.38, 1.358, 6.213], [6.757, 5.049, 8.407], [0.886, 9.951, 9.948], [6.169, 8.656, 5.71], [4.841, 9.188, 7.892], [2.59, 6.891, 13.42], [5.211, 5.0, 13.578], [3.032, 5.545, 5.285], [8.821, 7.913, 5.586], [7.364, 7.682, 6.253], [7.902, 3.769, 6.438], [7.836, 7.286, 10.479], [2.792, 1.785, 10.145], [0.332, 0.782, 6.328], [10.494, 8.426, 7.618], [4.097, 2.079, 9.218], [10.331, 9.633, 8.707], [9.469, 2.91, 8.434], [9.413, 4.266, 10.517], [4.723, 3.605, 9.034], [5.278, 5.467, 10.712], [5.201, 0.928, 9.555], [10.488, 4.592, 6.73], [1.016, 7.548, 5.319], [10.392, 3.338, 9.679], [3.54, 8.05, 5.947], [9.413, 3.357, 6.873], [4.88, 5.891, 12.215], [9.322, 1.785, 15.408], [0.295, 0.471, 7.932], [0.338, 2.031, 10.538], [10.304, 8.426, 5.988], [3.267, 6.024, 12.219], [1.853, 0.997, 5.892], [3.27, 9.714, 12.059], [5.666, 7.36, 12.352], [0.209, 5.017, 14.232], [9.837, 1.952, 18.358], [1.496, 0.866, 10.59], [9.912, 2.078, 6.006], [6.963, 6.157, 5.949], [6.936, 3.582, 10.708], [1.017, 4.408, 9.191], [3.625, 4.202, 6.051], [1.872, 6.428, 7.45], [2.585, 8.395, 12.827], [7.628, 8.429, 9.34], [4.442, 10.255, 12.946], [5.98, 4.4, 9.708], [3.733, 9.417, 10.47], [3.558, 1.579, 7.82], [3.666, 2.724, 5.361], [2.68, 9.272, 15.523], [4.946, 9.814, 9.438], [6.845, 2.696, 15.308], [4.324, 0.111, 5.746], [2.386, 6.914, 5.966], [5.187, 4.408, 6.418], [7.48, 7.823, 7.852], [7.269, 7.228, 11.998], [4.714, 9.126, 6.291], [2.556, 3.998, 7.274], [9.866, 9.087, 15.179], [7.982, 1.903, 14.524], [4.424, 5.244, 15.012], [1.965, 0.282, 12.048], [6.7, 4.818, 6.795], [1.29, 4.928, 7.686], [8.238, 2.549, 13.055], [8.862, 9.483, 9.337], [6.426, 5.782, 22.651], [1.176, 8.536, 20.89], [2.794, 3.308, 17.131], [1.168, 5.808, 20.699], [4.896, 10.063, 17.066], [8.264, 4.134, 17.29], [5.345, 5.21, 16.43], [4.68, 8.538, 20.879], [4.678, 0.563, 20.694], [6.426, 0.532, 22.646], [8.095, 8.306, 12.886], [2.924, 5.784, 22.645], [9.929, 9.656, 21.188], [8.174, 1.819, 22.283], [3.11, 4.633, 18.829], [8.175, 7.068, 22.281], [1.128, 0.938, 18.565], [2.857, 1.95, 18.787], [9.843, 9.82, 19.068], [4.676, 1.821, 22.277], [4.675, 3.287, 20.888], [4.684, 0.886, 18.523], [6.281, 4.613, 18.939], [9.926, 8.221, 22.715], [1.153, 4.532, 17.235], [8.242, 0.747, 18.618], [6.424, 8.223, 22.702], [4.689, 6.121, 18.536], [4.676, 7.073, 22.272], [9.7, 5.259, 15.469], [6.424, 2.973, 22.712], [8.107, 9.986, 17.008], [1.172, 3.284, 20.888], [9.923, 5.779, 22.651], [8.182, 8.533, 20.89], [9.914, 8.779, 17.256], [9.921, 4.403, 21.181], [9.922, 2.971, 22.708], [0.956, 7.487, 17.433], [9.94, 5.159, 19.126], [8.088, 5.729, 18.568], [2.922, 4.404, 21.181], [6.416, 7.124, 18.882], [2.929, 8.222, 22.702], [2.823, 8.698, 17.386], [9.929, 0.53, 22.66], [10.122, 3.446, 16.393], [2.954, 9.958, 18.992], [2.923, 2.972, 22.708], [2.929, 9.655, 21.177], [8.181, 0.557, 20.703], [4.677, 5.808, 20.695], [6.474, 9.923, 19.104], [1.174, 1.819, 22.28], [2.93, 0.531, 22.644], [4.627, 7.633, 17.13], [1.357, 2.008, 16.691], [4.613, 2.397, 17.089], [6.363, 3.436, 17.068], [6.426, 4.404, 21.182], [8.172, 3.28, 20.888], [1.173, 7.07, 22.279], [6.759, 8.312, 15.424], [2.963, 7.14, 18.9], [8.173, 5.807, 20.699], [1.328, 5.905, 18.622], [0.766, 3.562, 14.664], [7.496, 0.363, 14.181], [1.171, 0.561, 20.699], [3.339, 4.143, 15.373], [6.432, 9.656, 21.177], [6.432, 8.625, 17.522], [8.475, 7.389, 17.518], [3.699, 6.726, 14.676], [8.353, 4.109, 12.014], [6.628, 1.898, 18.435], [8.122, 9.17, 14.551], [1.019, 10.049, 17.174], [1.223, 0.365, 15.0], [1.203, 6.294, 13.934], [9.895, 4.795, 12.861], [4.65, 9.034, 14.706], [7.514, 5.715, 12.498]]}, "structure_after_r2SCAN": {"cell_angstrom": [10.5, 10.5, 28.0], "elements": "O O Si O O O O Si O O O Si O O O Si O Si Si O O O O O O O Si O Si Si O O O Si O O Si O Si O Si O O O O Si O O Si O Si O O O O Si O O Si O O Si Si O O Si Si O Si Si O O O O Hf O O O O O O O O O Hf Hf O Hf Hf O O Hf O Hf O O O Hf O Hf Hf O O O O O O Hf Hf O O O Hf Hf O O Hf O Hf O O Hf O O O Hf O O O O Hf Hf O Hf O O O Hf O O O O Hf Hf O O Nb O Nb O Ca O O Ca O", "tags": "10001001100001100100101100100110101011111001100111110011100001001111001122121112221222121112211211212121222122111212121122221221111222112111212111111111111", "positions_angstrom": [[6.344, 9.199, 9.916], [10.329, 9.98, 5.51], [3.38, 1.358, 6.213], [6.757, 5.049, 8.407], [0.868, 9.981, 9.963], [6.169, 8.656, 5.71], [4.841, 9.188, 7.892], [2.636, 7.064, 13.384], [5.245, 5.189, 13.538], [3.032, 5.545, 5.285], [8.821, 7.913, 5.586], [7.364, 7.682, 6.253], [7.902, 3.769, 6.438], [7.866, 7.323, 10.47], [2.771, 1.82, 10.114], [0.332, 0.782, 6.328], [10.494, 8.426, 7.618], [4.095, 2.09, 9.213], [10.331, 9.633, 8.707], [9.469, 2.91, 8.434], [9.356, 4.333, 10.437], [4.723, 3.605, 9.034], [5.251, 5.573, 10.656], [5.215, 0.953, 9.538], [10.488, 4.592, 6.73], [1.016, 7.548, 5.319], [10.37, 3.376, 9.677], [3.54, 8.05, 5.947], [9.413, 3.357, 6.873], [4.899, 6.037, 12.157], [9.448, 2.074, 15.47], [0.295, 0.471, 7.932], [0.313, 2.077, 10.55], [10.304, 8.426, 5.988], [3.289, 6.18, 12.188], [1.853, 0.997, 5.892], [3.308, 9.856, 12.021], [5.694, 7.5, 12.28], [0.253, 5.208, 14.095], [9.952, 2.385, 18.347], [1.472, 0.917, 10.572], [9.912, 2.078, 6.006], [6.963, 6.157, 5.949], [6.908, 3.715, 10.788], [1.016, 4.422, 9.192], [3.625, 4.202, 6.051], [1.872, 6.428, 7.45], [2.646, 8.563, 12.814], [7.63, 8.452, 9.325], [4.497, 10.427, 12.858], [5.959, 4.447, 9.714], [3.725, 9.482, 10.442], [3.558, 1.579, 7.82], [3.666, 2.724, 5.361], [2.812, 9.665, 15.486], [4.956, 9.841, 9.421], [6.972, 2.959, 15.366], [4.324, 0.111, 5.746], [2.386, 6.914, 5.966], [5.187, 4.408, 6.418], [7.48, 7.823, 7.852], [7.306, 7.369, 11.994], [4.714, 9.126, 6.291], [2.556, 3.998, 7.274], [9.945, 9.412, 15.139], [8.111, 2.164, 14.583], [4.482, 5.479, 14.97], [1.974, 0.384, 12.034], [6.7, 4.818, 6.795], [1.29, 4.928, 7.686], [8.385, 2.807, 13.116], [8.854, 9.514, 9.315], [6.554, 6.254, 22.637], [1.304, 9.008, 20.876], [2.907, 3.723, 17.176], [1.295, 6.28, 20.685], [5.016, 10.48, 17.068], [8.387, 4.551, 17.29], [5.395, 5.537, 16.382], [4.807, 9.01, 20.864], [4.806, 1.035, 20.68], [6.554, 1.004, 22.632], [8.116, 8.527, 12.806], [3.051, 6.256, 22.631], [10.056, 10.128, 21.174], [8.302, 2.291, 22.269], [3.211, 5.074, 18.827], [8.302, 7.54, 22.266], [1.242, 1.348, 18.548], [2.964, 2.374, 18.81], [9.992, 10.274, 19.051], [4.804, 2.293, 22.263], [4.802, 3.759, 20.874], [4.808, 1.307, 18.52], [6.395, 5.056, 18.914], [10.053, 8.693, 22.701], [1.257, 4.973, 17.166], [8.364, 1.177, 18.607], [6.551, 8.695, 22.688], [4.813, 6.555, 18.494], [4.803, 7.545, 22.258], [9.695, 5.468, 15.294], [6.551, 3.445, 22.698], [8.222, 10.389, 17.031], [1.299, 3.756, 20.873], [10.05, 6.251, 22.637], [8.309, 9.005, 20.876], [10.023, 9.217, 17.227], [10.049, 4.875, 21.166], [10.05, 3.443, 22.694], [1.062, 7.922, 17.439], [10.07, 5.581, 19.112], [8.219, 6.149, 18.554], [3.05, 4.876, 21.166], [6.536, 7.563, 18.827], [3.057, 8.695, 22.688], [2.928, 9.122, 17.359], [10.057, 1.003, 22.646], [10.229, 3.802, 16.378], [3.069, 10.388, 18.973], [3.051, 3.444, 22.694], [3.056, 10.128, 21.163], [8.309, 1.029, 20.688], [4.804, 6.28, 20.681], [6.589, 10.364, 19.096], [1.302, 2.292, 22.266], [3.058, 1.004, 22.63], [4.744, 8.039, 17.06], [1.476, 2.423, 16.718], [4.73, 2.815, 17.125], [6.49, 3.834, 17.071], [6.553, 4.876, 21.168], [8.3, 3.752, 20.874], [1.3, 7.542, 22.265], [6.892, 8.646, 15.415], [3.089, 7.569, 18.852], [8.301, 6.279, 20.685], [1.44, 6.327, 18.588], [0.841, 3.79, 14.602], [7.622, 0.64, 14.171], [1.299, 1.033, 20.685], [3.402, 4.383, 15.335], [6.56, 10.128, 21.163], [6.535, 9.077, 17.492], [8.656, 7.781, 17.516], [3.749, 6.949, 14.634], [8.392, 4.301, 12.002], [6.756, 2.333, 18.448], [8.231, 9.425, 14.451], [1.145, 10.467, 17.13], [1.365, 0.822, 14.972], [1.246, 6.501, 13.902], [10.038, 5.004, 12.671], [4.723, 9.214, 14.623], [7.584, 5.896, 12.588]]}, "run_times": ["melt and quench of 2 cells with the learned potential PET-MAD, 64 runs (155 atoms): 2,238 to 5,243 s each on 4 vCPUs (AMD EPYC, Intel Xeon).", "r²SCAN relaxation, 128 runs (155 atoms): 98 to 640 s each on 16 vCPUs (AMD EPYC, Intel Xeon).", "HSE06 single point, 4 runs (155 atoms): 400 to 647 s each on 16 vCPUs (AMD EPYC)."]}